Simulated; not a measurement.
{"formula": "HfMoN2", "space_group": "Pnma", "property": "optical response and colour of a metal", "method": {"name": "r²SCAN", "program": "dft", "known_error": "In our tests on 21 metals, its reflectance near 633 nm missed the measured one by 4 percentage points in the median, but by 19 to 28 in copper, TiN and AuAl₂, and in an earlier test by 38 in VN."}, "notes": ["The spectrum is that of independent particles, without local fields or spin–orbit coupling. The free electrons' damping isn't calculated, but taken as 0.1 eV. The transitions between bands are smeared by 0.1 eV, and their lifetimes, which would smooth peaks and dips, are left out.", "A reflectance is a flat surface's at normal incidence, and the colour is that of its mirror reflection in daylight. They and ε are means over polarisations. The film is free-standing and has that mean ε, and the sunlight is AM1.5G. The sphere is far smaller than the wavelength, and a value for a range is a mean over photon energy. The dip is the lowest clear local minimum from 390 to 750 nm, and its place is only rough.", "The lowest plasmon is taken as the first energy at which ε₁ rises through zero with an ε₂ under 2, or under 5 if that zero is sharp. The strongest peak of energy loss can lie far higher. Over 8 eV ε₁ often grazes zero, so the plasmon can be many eV wide, and another zero could have counted. Its energy hasn't been tested against measurement."], "values": {"unscreened_plasma_energy_of_free_electrons_eV": 3.1, "least_unscreened_plasma_energy_over_polarisations_eV": 2.55, "polarisation_of_plasmon_and_onset": "along b", "lowest_plasmon_eV": 15.34, "interband_onset_eV": null, "reflectance_percent": {"450 nm": 46, "550 nm": 44, "633 nm": 40, "650 nm": 40}, "permittivity_at_633_nm": {"ε1": 13, "ε2": 12}, "dip_in_reflectance": {"wavelength_nm": 720, "reflectance_percent": 39}, "interband_ε2": {"0.5 eV": 31, "0.75 eV": 21, "1 eV": 14, "1.25 eV": 13, "1.5 eV": 13, "2 eV": 12, "3 eV": 14, "5 eV": 7.3}, "colour_CIELAB": {"L*": 72, "a*": -2, "b*": -3, "C*": 3}, "sunlight_absorbed_by_an_opaque_piece_percent": 55, "daylight_through_a_10_nm_film_percent": 27, "width_of_hyperbolic_range_eV": 0.0, "absorption_of_a_small_sphere_in_water_um2_per_um3": {"400 to 700 nm": 8.8, "700 to 1350 nm": 5.8}, "mean_interband_ε2_from_800_to_2500_nm": 18}, "structure": {"cell": {"a": 5.481, "b": 3.025, "c": 10.459}, "sites": [["Hf", "4c", 0.0896, 0.25, 0.1521], ["Mo", "4c", 0.4297, 0.25, 0.9059], ["N", "4c", 0.1575, 0.25, 0.7564], ["N", "4c", 0.2809, 0.25, 0.5026]], "relaxed_in": "r²SCAN", "starting_structure": "a calculated one from the Alexandria database"}, "ground_state": {"method": "r²SCAN", "program": "dft", "energy_above_hull_meV_per_atom": 15, "magnetic_order": "none"}, "notes_on_the_results": {"notes": ["The free electrons' plasma energy is 3.10 eV (2.8 along a, 3.8 along b and 2.6 along c). The plasmon is given for light polarised along b, where the crystal conducts best. That polarisation's ε₁ first rises through zero at 1.09 eV, but with an ε₂ of 18 that is too damped to count as a plasmon. The lowest zero that is sharp, or has little loss, is the plasmon at 15.34 eV.", "Up to 8 eV, the mean ε₂ of the transitions between bands has a local peak of 19 at 2.6 eV. For light polarised along b, the ε₂ of the transitions between bands is already over 1 at 0.3 eV, the lowest energy that is looked at, so no onset is given. A clear window, in which it stays under 1 just above the plasmon, is looked for only where the plasmon lies under 5 eV.", "At 633 nm, by axis, ε is 11 + 5.7i along a, 12 + 15i along b and 16 + 15i along c. Depending on the polarisation, it reflects 32% along a, 44% along b and 45% along c, a contrast of 13 points.", "Between 0.5 and 5 eV, a small sphere of it in water absorbs with its most prominent peak at 4.80 eV, where its cross-section for each volume is 43 μm² per μm³ and ε is −1.8 + 7.4i for the polarisation that absorbs most. The sphere's plasmon needs ε₁ near −3.5 and a small ε₂.", "From 3.24 eV to 4.94 eV, ε₁ is negative for one polarisation and positive for another, and that is the widest of several such stretches. But to count as hyperbolic it has to be larger in size than ε₂ in both, and no such range is 0.05 eV wide. Within that stretch it comes nearest at 3.52 eV, where ε is 11 + 8.9i along a, 3.0 + 18i along b and −5.2 + 14i along c."]}, "run_times": {"this_property": ["r²SCAN single point with independent-particle optics (16 atoms, 360 k-points, 98 empty bands): 93 min on 4 vCPUs (AMD EPYC)."]}}